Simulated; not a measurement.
{"formula": "Ba2Cu2HfSe5", "space_group": "C2/m", "property": "quasiparticle band gap", "method": {"name": "G₀W₀ from HSE06 with the DFT code's correction for the incomplete basis, without phonons or spin–orbit coupling, but for the values that name the coupling", "program": "The DFT code, with the basis correction from", "known_error": "In our tests on 40 compounds of Cu, G₀W₀ from HSE06 with the basis correction and the self-energy's diagonal alone missed 27 measured band gaps by 0.2 eV on average (by 5% in the median) and by 0.9 at worst, and was too wide in 20 and too narrow in 7. It lay from 0.15 eV above to 0.96 eV above the 13 measured optical gaps, which excitons can lower, and differed from them by 14% in the median. Spin–orbit coupling was included in 1 of those tests."}, "notes": ["For the gap with spin–orbit coupling, each band edge is moved as the coupling moves it in r²SCAN.", "Coordinates of k are in the reciprocal axes of the conventional cell."], "values": {"band_gap_eV": 1.12, "gap_type": "indirect", "valence_top_at": "Γ", "conduction_bottom_at": "zone-boundary point k = (1, 0, 0)", "least_direct_gap_eV": 1.36, "least_direct_gap_at": "zone-boundary point k = (1, 0, 0)", "numerical_error_eV": 0.25, "quasiparticle_weight_at_valence_top": 0.77, "quasiparticle_weight_at_conduction_bottom": 0.79, "gap_between_the_same_states_in_HSE06_eV": 0.75, "gap_between_the_same_states_with_bare_exchange_eV": 7.5, "band_gap_with_spin_orbit_eV": 1.09, "least_direct_gap_with_spin_orbit_eV": 1.33}, "structure": {"cell": {"a": 14.04, "b": 4.093, "c": 9.504, "beta": 115.76}, "sites": [["Ba", "4i", 0.1759, 0, 0.7024], ["Cu", "4i", 0.4499, 0, 0.7147], ["Hf", "2a", 0, 0, 0], ["Se", "2d", 0, 0.5, 0.5], ["Se", "4i", 0.1454, 0, 0.2996], ["Se", "4i", 0.3864, 0, 0.0511]], "relaxed_in": "r²SCAN+rVV10", "starting_structure": "a calculated one, made by putting other elements into a structure from the Materials Project or the Crystallography Open Database and relaxing it with the learned potential PET-OMat"}, "ground_state": {"method": "r²SCAN+rVV10", "program": "dft", "energy_above_hull_meV_per_atom": 0, "band_gap_eV": 0.21, "band_gap_with_spin_orbit_eV": 0.18, "magnetic_order": "none"}, "notes_on_the_results": {"notes": ["On 24 k-points, with the screening and the empty bands cut off at 100 eV, G₀W₀'s gap is an unconverged 0.72 eV between the final edge states. Extrapolating the mesh, from 12 and 24 points, changes that by +0.04 eV. The DFT code's own correction for the incomplete basis, taken from two further runs on that finer mesh, one without it and one with it and with the program's own choice of bands and screening cutoff, changes it by +0.36 eV. The numerical error is about ±0.25 eV, mostly from the basis. The basis's share of that error isn't measured for this crystal, but is taken as 40% of the correction, and at least 0.25 eV.", "The compact d levels of Cu converge very slowly with the basis in GW, so where they form a band edge, the gap rests on the DFT code's correction for that basis, and may be off by a few tenths of an eV.", "As is usual, this G₀W₀ takes only the self-energy's diagonal, and linearises the quasiparticle equation. The weights Z are from the runs without the basis correction.", "The DFT code gives the quasiparticle levels and their correction for the basis, and our own scripts extrapolate them in k-points and interpolate them onto a denser mesh of k-points."]}, "run_times": {"this_property": ["G₀W₀@HSE06 quasiparticle energies with their ground state (10 atoms, 12 k-points, 640 bands, 100 eV screening cutoff): 2.3 min on 4 vCPUs (Intel Xeon).", "G₀W₀@HSE06 quasiparticle energies with their ground state (10 atoms, 24 k-points, 640 bands, 100 eV screening cutoff): 43 s on 16 vCPUs (AMD EPYC).", "r²SCAN+rVV10 single point with band energies (10 atoms, 108 k-points, bands at 6 k-points): 20 s on 4 vCPUs (Intel Xeon).", "G₀W₀@HSE06 quasiparticle energies without the basis correction, with their ground state (10 atoms, 24 k-points, 640 bands, 100 eV screening cutoff): 4.8 min on 4 vCPUs (Intel Xeon).", "G₀W₀@HSE06 quasiparticle energies with the basis correction, with their ground state (10 atoms, 24 k-points, 412 bands, 100 eV screening cutoff): 3.9 min on 4 vCPUs (Intel Xeon).", "r²SCAN single point, 2 runs (10 atoms): 14 s (48 k-points) and 39 s (189 k-points) on 4 vCPUs (AMD EPYC).", "r²SCAN single point with band energies (10 atoms, 108 k-points, bands at 141 k-points): 28 s on 16 vCPUs (AMD EPYC).", "r²SCAN single point with band energies (10 atoms, 108 k-points, bands at 10 k-points): 16 s on 4 vCPUs (AMD EPYC).", "r²SCAN+SOC single point with band energies (10 atoms, 81 k-points, with a search for the band edges over many further k-points): 12 s on 16 vCPUs (AMD EPYC).", "Together these used 72 vCPU-minutes."]}}